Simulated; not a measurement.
{"formula": "Na3La9O3(BO3)8", "space_group": "P-62m", "property": "relaxed structure and formation energy", "method": {"name": "r²SCAN", "program": "dft", "known_error": "On oxides and halides in our tests, it missed measured formation enthalpies by 0.07 eV per atom and volumes by 1% on average. Its competing phases and elements may have used any of our builds. Put on one zero, their energies agreed within 0.13 meV per atom in nine of ten, but about one magnetic run in fifty ended in another state."}, "notes": ["A learned potential took the relaxation's first steps, and DFT finished it. No distortion of lower symmetry was looked for, except any that an order of spins or orbitals brings, so the crystal may be unstable against one.", "The hull is built from a list of measured and predicted phases of these elements, in the same method. Most of those were relaxed by a learned potential and then loosely by DFT, which in a few left the potential's cell as it was.", "A label such as La1 counts that element's sites, in the structure's order.", "Our list of phases has no other structure of this formula, so none was compared.", "The gap in r²SCAN is typically 20 to 30% too narrow, by our tests."], "structure": {"cell": {"a": 8.901, "c": 8.697}, "sites": [["Na", "3f", 0.3342, 0, 0], ["La", "3g", 0.2832, 0, 0.5], ["La", "6i", 0.652, 0, 0.2331], ["B", "2c", "1/3", "2/3", 0], ["B", "2e", 0, 0, 0.2081], ["B", "4h", "1/3", "2/3", 0.3227], ["O", "3g", 0.7427, 0, 0.5], ["O", "6i", 0.1552, 0, 0.2106], ["O", "6j", 0.1833, 0.6781, 0], ["O", "12l", 0.1794, 0.5134, 0.3169]], "relaxed_in": "r²SCAN", "before_relaxation": {"source": "a measured one from the Crystallography Open Database", "space_group": "P-62m", "cell": {"a": 8.903, "c": 8.713}, "sites": [["Na", "3f", 0.3366, 0, 0], ["La", "3g", 0.2832, 0, 0.5], ["La", "6i", 0.6519, 0, 0.2333], ["B", "2c", "1/3", "2/3", 0], ["B", "2e", 0, 0, 0.2084], ["B", "4h", "1/3", "2/3", 0.3234], ["O", "3g", 0.7428, 0, 0.5], ["O", "6i", 0.1558, 0, 0.212], ["O", "6j", 0.1824, 0.6777, 0], ["O", "12l", 0.1795, 0.5129, 0.3171]]}}, "values": {"formation_energy_eV_per_atom": -3.221, "energy_above_hull_meV_per_atom": 0, "cohesive_energy_eV_per_atom": 6.73, "band_gap_eV": 4.54, "gap_is_direct": true, "least_direct_gap_eV": 4.54, "density_g_per_cm3": 5.11, "volume_Å3_per_atom": 12.69, "magnetic_order": "none", "dimensions_of_bonding": 3, "is_polar": false, "nearest_neighbours_Å": {"B–O": 1.37, "La–O": 2.41, "Na–O": 2.43}, "neighbours": {"Na": "6 O (2 at 2.43, 2 at 2.48 and 2 at 2.65 Å) [4 more O at 3.18 Å]", "La1": "8 O (2 at 2.41, 4 at 2.45 and 2 at 2.76 Å)", "La2": "9 O at 2.46 to 2.69 Å", "B1, B2 and B3": "3 O at 1.37 to 1.39 Å", "O1": "4 La (2 at 2.41 and 2 at 2.46 Å)", "O2": "1 B at 1.38 Å, 1 Na at 2.43 Å and 3 La (2 at 2.69 and 1 at 2.76 Å)", "O3": "1 B at 1.39 Å, 2 Na at 2.48 and 2.65 Å and 2 La at 2.54 Å", "O4": "1 B at 1.37 Å and 3 La (1 at 2.45, 1 at 2.56 and 1 at 2.68 Å)"}, "shortest_distances_of_other_pairs_Å": {"Na–B": 2.96, "La–B": 3.01, "Na–La": 3.48, "La–La": 3.68}, "lowest_mixture_of_other_formulas": [{"formula": "LaBO3", "space_group": "Pnma", "share_of_atoms": 0.485, "formation_energy_eV_per_atom": -3.343, "structure_is_from": "the Materials Project"}, {"formula": "Na2La2O(BO3)2", "space_group": "P2_1/c", "share_of_atoms": 0.415, "formation_energy_eV_per_atom": -2.983, "structure_is_by_analogy": true}, {"formula": "La26O27(BO3)8", "space_group": "P1", "share_of_atoms": 0.101, "formation_energy_eV_per_atom": -3.533, "structure_is_from": "the Materials Project"}], "energy_above_that_mixture_meV_per_atom": -8}, "measured": ["Measured at an unlisted temperature: a = 8.903 Å and c = 8.713 Å (Gravereau et al., Solid State Sciences, 2002; COD 1511695). The relaxed volume is 0.2% smaller. In the measured cell, the relaxed fractional coordinates put every atom within 0.03 Å of its measured place.", "Measured: volume 12.73 Å³/atom (diffraction)."], "notes_on_the_results": {"notes": ["Through its 6 O, Na shares edges with 6 La and 2 B, and corners with 4 Na (Na–O–Na 176°), 2 La and 2 B. Through its 8 O, La1 shares faces with 4 La, edges with 2 La, and corners with 2 Na, 2 La and 6 B. Through its 9 O, La2 shares faces with 2 La, edges with 3 Na, 2 La and 3 B, and corners with 7 La and 2 B. Through its 3 O, B1 shares edges with 3 Na, and corners with 6 La. Through its 3 O, B2 shares edges with 3 La, and corners with 3 Na and 3 La. Through its 3 O, B3 shares edges with 3 La, and corners with 3 La.", "The formation energy is relative to bcc Na, double hcp La, α-rhombohedral B and O₂ molecules.", "The relaxed crystal is itself among the listed phases, one from the Materials Project, and the Materials Project or the COD lists a sample in its space group.", "No moments survive from a start with parallel spins.", "The band gap is direct, at Γ."]}, "run_times": {"relaxation_and_ground_state": ["The learned potential PET-MAD, first guess at the structure, which DFT may not use (47 atoms): 15 s on 4 vCPUs (AMD EPYC).", "r²SCAN single point, 2 runs (47 atoms): 48 s (3×3×3 k-mesh, spin-polarised) and 2.1 min (5×5×5 k-mesh) on 4 vCPUs.", "r²SCAN relaxation (47 atoms, 3×3×3 k-mesh, 6 steps): 35 s on 4 vCPUs (AMD EPYC 9R45).", "r²SCAN single point with band energies (47 atoms, 3×3×3 k-mesh, bands at 39 k-points): 4 s on one H100 GPU.", "r²SCAN single point with band energies (47 atoms, 3×3×3 k-mesh, bands at 3 k-points): 24 s on 4 vCPUs (AMD EPYC 9R45).", "Together these used 16 vCPU-minutes and 4 s of an H100."]}}